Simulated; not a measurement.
{"formula": "Mg2Sn", "space_group": "Fm-3m", "property": "point defect", "of": {"defect": "interstitial H"}, "method": {"name": "HSE06 supercell at one k-point, with the atoms held where r²SCAN left them after a search in PBEsol, and corrected for its size", "program": "VASP 6.6.1, with our DFT code for the band gap and the permittivities, our DFT code for the step to the valence-band top, and pydefect 0.10.1 for the correction", "known_error": "Hydrogen's levels were 0.09 eV from measured ones on average in eight semiconductors. Any check of this hybrid's levels against measurement, here or in the notes, used r²SCAN's step from the supercell's highest filled level to the valence-band top. None was repeated with the hybrid's own step, which is used here. That step is calculated in our DFT code, and is taken to be the same in VASP."}, "notes": ["Charges from +1 to −1 were calculated, in a supercell of 48 atoms whose images lie 11.7 Å apart. There, at one mean-value k-point, away from Γ, VASP relaxed nine defect structures with PBEsol, and then, with r²SCAN, the best at each charge that the defect held. A relaxation stops, often at its first step in the second functional, once it is predicted to gain under 4 meV more in the first or 8 meV in the second, and that gain is counted. One that runs out of steps may have up to 50 meV left. The size correction (after Kumagai and Oba) uses a static permittivity of 22.", "Only the nearest neighbours are listed, so longer bonds may be left out.", "The values leave out spin–orbit coupling.", "The remaining notes are on the crystal's structure and ground state.", "With spin–orbit coupling a gap in r²SCAN is usually too narrow, so it needn't be nearer the real one than the gap without."], "caution": "Some of these results are doubtful; see the notes after them.", "structure": {"cell": {"a": 6.76}, "sites": [["Mg", "8c", 0.25, 0.25, 0.25], ["Sn", "4a", 0, 0, 0]], "relaxed_in": "r²SCAN", "starting_structure": "a measured one from the Crystallography Open Database"}, "values": {"host_band_gap_eV": 0.2, "stable_charges": [1, -1], "further_charges_may_be_stable": true, "transition_levels": [{"charges": "+1/-1", "above_valence_band_eV": 0.06, "below_conduction_band_eV": 0.13}]}, "ground_state": {"method": "r²SCAN", "program": "our DFT code", "energy_above_hull_meV_per_atom": 0, "magnetic_order": "none"}, "notes_on_the_results": {"notes": ["VASP then ran HSE06 on two of the defect's structures and on the perfect cell, with the atoms held. Those are the states that were stable in r²SCAN or might become so, and the hybrid hasn't tested any other charge. The valence-band top is the perfect cell's highest level, moved by HSE06's own step from its k-point to the true top, and the gap of 0.2 eV is HSE06's by our DFT code. The step from the perfect cell's highest filled level to the valence-band top is 0.58 eV, by two HSE06 runs in our DFT code on r²SCAN's structures: the perfect supercell at its one k-point, and the crystal's own cell on a k-mesh. Having only one k-point shifts that level, usually downwards through the exact exchange, and counting the step from it cancels that error.", "As the Fermi level rises through the gap, the defect's charge goes from +1 to −1. (+1/−1) lies 0.06 eV above the valence-band top and 0.13 eV below the conduction-band bottom. It takes more than one electron at once, but there the charge 0 lies 0.05 eV higher by a hydrogen-like estimate, so near that a negative U isn't shown.", "Counting from the valence-band top, the study from r²SCAN's energies, in the same gap, has (+1/−1) at 0.12 eV.", "At a charge of +1, it has 1 Sn at 1.87 Å and 2 Mg at 2.00 Å. At a charge of −1, it has 2 Mg at 1.97 to 2.00 Å.", "The level (+1/−1) lies so near the valence-band top that the charge +1 may not be stable.", "The remaining notes are on the crystal's structure and ground state.", "In r²SCAN, a gap as narrow as this crystal's is often half the real one, or less."]}, "run_times": {"this_property": ["Our DFT code, r²SCAN single point (3 atoms, 5×5×5 k-mesh): 3 s on 4 vCPUs (Intel Xeon 6975P-C).", "Our DFT code, HSE06 single point with band energies (3 atoms, 6×6×6 k-mesh, bands at 2 k-points): 15 s on 16 vCPUs (Intel Xeon).", "Our DFT code, r²SCAN single point with band energies (3 atoms, 6×6×6 k-mesh, bands at 4 k-points): 3 s on 4 vCPUs (AMD EPYC).", "Our DFT code, r²SCAN DFPT Γ-point phonons, permittivity and Born charges with their ground state (3 atoms, 6×6×6 k-mesh, 9×9×9 k-mesh for the density and further k-points of its own for the field's response): 38 s on 4 vCPUs (AMD EPYC).", "pydefect, finite-size charge corrections, 11 runs: 2 to 3 s each on 4 vCPUs, summing to 28 s.", "Our DFT code, HSE06 single point of the perfect supercell for the step to the valence-band top (48 atoms, 1 k-point): 18 s on 16 vCPUs (Intel Xeon).", "Our DFT code, HSE06 single point with band edges for the step to the valence-band top (3 atoms, 392 k-points): 9 s on 16 vCPUs (Intel Xeon).", "Its runs, timed or not, include those on the perfect crystal, and the semilocal search for the defect's structures."]}}